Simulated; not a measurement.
{"formula": "NaSr2AcS4", "space_group": "P2/m", "property": "relaxed structure and formation energy", "method": {"name": "r²SCAN+rVV10", "program": "dft", "known_error": "On compounds with a large volume per atom in our tests, it missed measured formation enthalpies by 0.06 eV per atom and volumes by 1.7% on average."}, "notes": ["A learned potential took the relaxation's first steps, and DFT finished it. No distortion of lower symmetry was looked for, except any that an order of spins or orbitals brings, so the crystal may be unstable against one.", "The values with spin–orbit coupling rest on a further run, with no atom moved. All the others leave it out.", "The hull is built from a list of measured and predicted phases of these elements, in the same method. Most of those were relaxed by a learned potential and then loosely by DFT, which in a few left the potential's cell as it was.", "A label such as Sr1 counts that element's sites, in the structure's order.", "The formation energy is relative to bcc Na, fcc Sr (ferromagnetic in r²SCAN+rVV10, unlike the real metal; the moments lower that metal by about 8 meV per Sr atom), fcc Ac and orthorhombic S₈.", "Our list of phases has no other structure of this formula, so none was compared.", "Actinium has no stable isotope, so this crystal is radioactive.", "The gap in r²SCAN+rVV10 is typically 20 to 30% too narrow, by our tests."], "values": {"formation_energy_eV_per_atom": -2.279, "energy_above_hull_meV_per_atom": 21, "cohesive_energy_eV_per_atom": 4.92, "band_gap_eV": 2.23, "gap_is_direct": true, "least_direct_gap_eV": 2.23, "density_g_per_cm3": 4.24, "volume_Å3_per_atom": 27.12, "magnetic_order": "none", "formation_energy_with_spin_orbit_eV_per_atom": -2.278, "band_gap_with_spin_orbit_eV": 2.22, "least_direct_gap_with_spin_orbit_eV": 2.22, "dimensions_of_bonding": 3, "is_polar": false, "nearest_neighbours_Å": {"Ac–S": 2.96, "Na–S": 2.96, "Sr–S": 2.99}, "neighbours": {"Na": "6 S (2 at 2.96 and 4 at 3.05 Å) [NaS₆ octahedron]", "Sr1": "6 S (2 at 2.99 and 4 at 3.03 Å) [SrS₆ octahedron]", "Sr2": "6 S at 2.99 Å [SrS₆ octahedron]", "Ac": "6 S (2 at 2.96 and 4 at 3.01 Å) [AcS₆ octahedron]", "S1": "1 Na at 2.96 Å, 3 Sr (1 at 2.99 and 2 at 3.03 Å) and 2 Ac at 3.01 Å", "S2": "1 Ac at 2.96 Å, 3 Sr at 2.99 Å and 2 Na at 3.05 Å"}, "lowest_mixture_of_other_formulas": [{"formula": "SrS", "space_group": "Fm-3m", "share_of_atoms": 0.5, "formation_energy_eV_per_atom": -2.489, "structure_is_from": "the Materials Project"}, {"formula": "NaAcS2", "space_group": "I4_1/amd", "share_of_atoms": 0.5, "formation_energy_eV_per_atom": -2.11, "structure_is_by_analogy": true}], "energy_above_that_mixture_meV_per_atom": 21}, "structure": {"cell": {"a": 7.257, "b": 4.291, "c": 7.363, "beta": 108.87}, "sites": [["Na", "1a", 0, 0, 0], ["Sr", "1f", 0, 0.5, 0.5], ["Sr", "1g", 0.5, 0, 0.5], ["Ac", "1e", 0.5, 0.5, 0], ["S", "2m", 0.2508, 0, 0.7528], ["S", "2n", 0.256, 0.5, 0.2528]], "relaxed_in": "r²SCAN+rVV10", "before_relaxation": {"source": "a calculated one from the Alexandria database", "space_group": "P2/m", "cell": {"a": 7.319, "b": 4.319, "c": 7.405, "beta": 108.76}, "sites": [["Na", "1a", 0, 0, 0], ["Sr", "1f", 0, 0.5, 0.5], ["Sr", "1g", 0.5, 0, 0.5], ["Ac", "1e", 0.5, 0.5, 0], ["S", "2m", 0.2528, 0, 0.7542], ["S", "2n", 0.2581, 0.5, 0.2534]]}}, "notes_on_the_results": {"notes": ["Through its 6 S, Na shares edges with 2 Na, 6 Sr and 4 Ac, and corners with 6 Sr. Through its 6 S, Sr1 shares edges with 4 Na, 6 Sr and 2 Ac, and corners with 6 Ac. Through its 6 S, Sr2 shares edges with 2 Na, 6 Sr and 4 Ac, and corners with 6 Na. Through its 6 S, Ac shares edges with 4 Na, 6 Sr and 2 Ac, and corners with 6 Sr.", "No moments survive from a start with parallel spins.", "The band gap is direct, at Γ."]}, "run_times": {"relaxation_and_ground_state": ["The learned potential PET-MAD, first guess at the structure, which DFT may not use (8 atoms): 12 s on 4 vCPUs (AMD EPYC).", "r²SCAN+rVV10 single point, 3 runs (8 atoms): from 27 s (180 k-points) to 77 s (48 k-points, spin-polarised) on 4 vCPUs (Intel Xeon), summing to 2.3 min.", "r²SCAN+rVV10 relaxation (8 atoms, 48 k-points, 5 steps): 83 s on 4 vCPUs (Intel Xeon).", "r²SCAN+rVV10 single point with band energies (8 atoms, 48 k-points, bands at 111 k-points): 13 s on 16 vCPUs (Intel Xeon).", "r²SCAN+rVV10 single point with band energies, 2 runs (8 atoms, 48 k-points): 26 s (bands at 16 k-points) and 40 s (bands at 13 k-points) on 4 vCPUs (Intel Xeon).", "r²SCAN+rVV10+SOC single point with band energies (8 atoms, 32 k-points, bands at 14 k-points): 26 s on 16 vCPUs (Intel Xeon).", "Together these used 30 vCPU-minutes."]}}